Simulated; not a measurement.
{"film": "amorphous InGaZnO₄ of low density (4.75 g/cm³)", "defect": "one added H", "method": "Plane-wave PAW DFT in VASP 6.6.1, with the potentials In_d, Ga_d_GW, Zn, O and H, at 450 eV, in a periodic amorphous cell of about 72 metal atoms, made self-consistent at the one k-point (¼, ¼, ¼). Each run begins with a rough one in PBEsol, which in a charged cell gives a BRMIX warning, as it starts from neutral atoms. Every run is a single point at a structure that r²SCAN relaxed in our DFT code, in a cell that a learned potential had quenched. A defect's structure is a minimum from a search about one site. It needn't be the lowest there, nor its charge the stable one. The cell has one defect for about 100 O, and a uniform background cancels any charge. Its O are matched to the perfect film's by the least movement, which also names any vacant site, and a distance from the defect is from the nearest of that site and its H. The O K edge is the absorption of X-rays by one O's 1s electron, in the dipole approximation, as the mean of three polarisations. The cell is made self-consistent, without spin, with a whole 1s electron or half of one taken from that O and from the cell, in the meta-GGA r²SCAN or LAK. With that density held, the empty levels are found at four special k-points. A line's energy is its level, plus the cost in total energy of the whole hole in the same functional, plus one constant for each method, which puts crystalline ZnO's highest peak at 537.6 eV, the median of seven published spectra, which span 1.1 eV. Lines are Gaussians, 1 eV wide at half height, and there are no vibrations or excitations of a second electron. Everything is for 528 to 548 eV. The edge is where the cross-section first reaches 0.25 Mb, the mean energy is weighted by it, and a peak is a maximum that stands out by 3% of the highest. An initial-state shift is the depth of r²SCAN's 1s level with no hole, less the mean in the perfect cell. For that, the levels of the half of the atoms that lie furthest from the defect are aligned with the perfect cell's. The O is the hydroxyl's, or at a vacancy the one within 4 Å whose level the vacancy changes most, up or down. It's compared with the O at the same site of the perfect film. A film's spectrum would be the mean over all its O. The initial-state shifts aren't corrected for the charged defect's periodic images or background. In, Ga and Zn count as bonded to O within 2.65, 2.35 and 2.5 Å, and to H within 2.45, 2.2 and 2.25, and H to O within 1.3.", "film's_making": "The film is modelled by 8 cubic, periodic and stoichiometric cells of 168 atoms, with no surface and no hydrogen of their own. A learned potential cooled each from a melt, at 10 K/ps from 1,900 to 700 K, in a swollen box that it then released, which left it less dense, with wider voids. r²SCAN relaxed the cells to zero pressure, though a cube keeps a shear stress of about 1 GPa, and aged them: it put a vacancy (neutral, and +2) or a proton at each O, or a hydride beside each metal atom, relaxed, undid that and relaxed again, and kept any form that was over 0.04 eV lower with no O–O or metal–metal bond. A wider search can still find lower ones. A sputtered or ALD film isn't made so, and its structure may differ.", "known_errors": "At three sites in r²SCAN with a whole hole, a 3×3×3 mesh in place of the four k-points changed the cross-section by 1% on average, and moved the edge and peaks by at most 0.1 eV, though a faint peak can come or go. No larger cell was tried, and no second code has repeated a spectrum.", "lab_check": "Six measured peaks of crystalline β-Ga₂O₃, In₂O₃ and Mg(OH)₂ were compared with our nearest ones. On the scale that we had fixed beforehand, from the highest peaks of ZnO and MgO, r²SCAN's with a whole hole were 1.0 eV off on average, or 30% of the peaks' spacing, which misses our bar of 15%. That matched different peaks of MgO, so after seeing the spectra we set the scale here on ZnO alone. On it the miss is 0.5 eV (15%) with a whole hole in either functional, which is no fresh test. Half a hole does as well on the oxides, but gives no separate first peak in the hydroxide. The heights weren't checked, and we found no measured spectrum of a film like these or of a defect.", "series": "O K edges: added H atoms in amorphous InGaZnO₄ of low density (4.75 g/cm³)", "cell": {"name": "cell 6, site 84", "atoms_with_no_defect": "In24 Ga24 Zn24 O96", "side_Å": 13.84, "film's_density_g/cm³": 4.75}, "charge": "+1", "hydrogen_is": "a hydroxyl", "atoms_within_4_Å_of_the_defect_or_described_below,_by_their_numbers_in_this_cell,_xyz_in_Å": "H 168: 0.00 0.00 0.00; O 116: 0.21 0.67 0.70; O 98: -0.09 -0.66 -1.57; Ga 46: 1.89 1.37 0.26; Ga 28: -2.05 -0.20 -1.55; O 84: -2.67 0.40 0.13; In 14: -1.50 1.96 1.15; O 148: 2.71 0.08 -0.77; Ga 47: 1.72 -0.65 -2.20; Ga 32: -0.56 -2.50 -1.75; O 99: 0.28 -3.27 -0.26; O 143: -1.39 2.91 -0.83; O 101: -1.18 0.85 3.02; In 13: 0.87 0.58 3.21; O 112: 2.39 1.34 2.02; O 167: -2.32 -2.03 -1.53; O 161: 1.65 3.04 -0.42; O 159: -2.54 0.98 -2.76; O 133: 2.09 -2.49 -2.22", "about_this_form": ["The film doesn't go back once this defect is undone, so its changes include a lasting rearrangement."], "O": "atom 116", "is": "a hydroxyl's O", "neighbours_(and_how_many_O_each_metal_has)": "Ga at 1.87 Å (4 O), In at 2.19 Å (6 O), In at 2.60 Å (5 O); H at 0.993 Å", "from_the_defect_Å": 0.99, "in_the_perfect_film": "Ga at 1.83 Å (4 O), Ga at 1.96 Å (5 O), In at 2.10 Å (6 O)", "moved_from_there_Å": 0.66, "initial-state_shift_in_r²SCAN_eV": 1.01, "of_which_the_change_from_the_perfect_film_eV": 1.12, "absorption_in_the_perfect_film": {"cross-section_in_Mb_at_every_0.5_eV_from_528_eV": {"r²SCAN, whole hole": "0.00 0.00 0.00 0.00 0.00 0.01 0.05 0.10 0.19 0.36 0.56 0.81 0.94 0.90 0.92 0.95 0.92 0.81 0.65 0.62 0.69 0.75 0.78 0.73 0.63 0.58 0.55 0.53 0.54 0.52 0.46 0.36 0.31 0.31 0.31 0.33 0.33 0.33 0.32 0.31 0.33", "r²SCAN, half a hole": "0.00 0.00 0.00 0.00 0.01 0.03 0.07 0.12 0.20 0.31 0.47 0.69 0.77 0.80 0.89 1.01 1.07 0.91 0.73 0.73 0.84 0.98 1.03 0.91 0.78 0.75 0.71 0.72 0.75 0.71 0.56 0.45 0.41 0.39 0.39 0.39 0.39 0.37 0.36 0.37 0.39", "LAK, whole hole": "0.00 0.00 0.00 0.00 0.00 0.02 0.06 0.11 0.21 0.38 0.58 0.80 0.90 0.89 0.95 0.95 0.87 0.72 0.61 0.62 0.66 0.70 0.74 0.69 0.59 0.54 0.53 0.54 0.57 0.54 0.44 0.33 0.30 0.31 0.31 0.32 0.32 0.31 0.31 0.32 0.34"}, "peaks_in_eV_(and_Mb)": {"r²SCAN, whole hole": "534.0 (0.94), 535.5 (0.95), 539.0 (0.78)", "r²SCAN, half a hole": "535.9 (1.08), 538.9 (1.04), 542.1 (0.75)", "LAK, whole hole": "535.2 (0.96), 539.0 (0.74), 542.1 (0.57)"}, "edge_eV": {"r²SCAN, whole hole": 532.2, "r²SCAN, half a hole": 532.24, "LAK, whole hole": 532.13}, "mean_energy_eV": {"r²SCAN, whole hole": 538.65, "r²SCAN, half a hole": 539.06, "LAK, whole hole": 538.62}}, "absorption_with_the_defect": {"cross-section_in_Mb_at_every_0.5_eV_from_528_eV": {"r²SCAN, whole hole": "0.00 0.00 0.00 0.00 0.00 0.00 0.00 0.00 0.00 0.01 0.05 0.15 0.36 0.59 0.71 0.75 0.75 0.93 1.10 1.11 1.00 0.90 0.93 1.09 1.18 1.08 0.99 0.87 0.70 0.57 0.48 0.42 0.44 0.46 0.38 0.29 0.27 0.31 0.32 0.30 0.30", "r²SCAN, half a hole": "0.00 0.00 0.00 0.00 0.00 0.00 0.00 0.00 0.01 0.04 0.08 0.18 0.32 0.48 0.61 0.57 0.51 0.63 0.84 0.93 0.83 0.73 0.70 0.80 1.01 1.26 1.52 1.60 1.34 1.02 0.77 0.66 0.69 0.65 0.49 0.39 0.39 0.41 0.38 0.37 0.36", "LAK, whole hole": "0.00 0.00 0.00 0.00 0.00 0.00 0.00 0.00 0.00 0.01 0.05 0.15 0.36 0.57 0.72 0.78 0.80 0.99 1.10 1.00 0.90 0.84 0.87 1.00 1.09 1.06 1.00 0.89 0.71 0.57 0.49 0.44 0.46 0.46 0.37 0.28 0.27 0.31 0.31 0.30 0.30"}, "peaks_in_eV_(and_Mb)": {"r²SCAN, whole hole": "537.2 (1.12), 539.9 (1.18), 544.3 (0.47)", "r²SCAN, half a hole": "535.1 (0.62), 537.4 (0.93), 541.3 (1.61)", "LAK, whole hole": "536.9 (1.10), 540.1 (1.09), 544.3 (0.47)"}, "edge_eV": {"r²SCAN, whole hole": 533.76, "r²SCAN, half a hole": 533.78, "LAK, whole hole": 533.76}, "mean_energy_eV": {"r²SCAN, whole hole": 539.72, "r²SCAN, half a hole": 540.54, "LAK, whole hole": 539.73}}, "change_from_the_perfect_film_eV": {"edge": {"r²SCAN, whole hole": 1.56, "r²SCAN, half a hole": 1.53, "LAK, whole hole": 1.64}, "mean energy": {"r²SCAN, whole hole": 1.07, "r²SCAN, half a hole": 1.47, "LAK, whole hole": 1.11}}, "run_times": ["r²SCAN ground state, with core levels and field gradients, in VASP, 2 runs (168 to 169 atoms): 1,309 to 1,453 s each on 16 vCPUs (AMD EPYC, Intel Xeon).", "r²SCAN single point with a core hole, and its absorption at that density, in VASP, 2 runs (168 to 169 atoms): 2,109 to 2,928 s each on 16 vCPUs (AMD EPYC).", "r²SCAN single point with half a core hole, and its absorption at that density, in VASP, 2 runs (168 to 169 atoms): 1,946 to 4,402 s each on 16 vCPUs (AMD EPYC).", "LAK single point with a core hole, and its absorption at that density, in VASP, 2 runs (168 to 169 atoms): 2,748 to 3,069 s each on 16 vCPUs (AMD EPYC, Intel Xeon).", "LAK ground state, with core levels and field gradients, in VASP, 2 runs (168 to 169 atoms): 975 to 980 s each on 16 vCPUs (AMD EPYC)."]}